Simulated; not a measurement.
{"formula": "NiPd(NH3)4(C2O4)2·4H2O", "space_group": "I222", "property": "relaxed structure and formation energy", "method": {"name": "r²SCAN+U+rVV10 (U = 2.4 eV on Ni)", "program": "dft", "known_error": "On molecular and organic crystals with hydrogen in our tests, none with a Hubbard U, it put 14 formation energies 0.1 eV per atom below their measured enthalpies, and made volumes 5% too small, on average. Its competing phases and elements may have used any of our builds. Put on one zero, their energies agreed within 0.13 meV per atom in nine of ten, but about one magnetic run in fifty ended in another state."}, "notes": ["A learned potential took the relaxation's first steps, and DFT finished it. No distortion of lower symmetry was looked for, except any that an order of spins or orbitals brings, so the crystal may be unstable against one.", "The hull is built from a list of measured and predicted phases of these elements, in the same method. Most of those were relaxed by a learned potential and then loosely by DFT, which in a few left the potential's cell as it was.", "The energies of the metals with a U, and of O₂, F₂ and Cl₂, each have a shift that is fitted to measured formation enthalpies.", "The formation energy leaves out zero-point energy, which matters with so much hydrogen, and in our tests those of compounds rich in N–H bonds lay 0.06 to 0.19 eV per atom below their measured enthalpies.", "A label such as H1 counts that element's sites, in the structure's order.", "Our list of phases has no other structure of this formula, so none was compared.", "In our tests on oxides of divalent Mn or Ni, the gap in r²SCAN with a U was mostly too narrow, by up to 1.8 eV.", "r²SCAN+U+rVV10 can choose the wrong magnetic order, or give one to a crystal that really has none."], "caution": "Some of these results are doubtful; see the notes after them.", "structure": {"cell": {"a": 7.108, "b": 7.07, "c": 14.952}, "sites": [["N", "8k", 0.002, 0.2084, 0.5954], ["H", "8k", 0.001, 0.3605, 0.9454], ["H", "8k", 0.0121, 0.1496, 0.6576], ["H", "8k", 0.1102, 0.4969, 0.1885], ["H", "8k", 0.1166, 0.2905, 0.4059], ["H", "8k", 0.1142, 0.2978, 0.5885], ["Ni", "2a", 0, 0, 0], ["Pd", "2c", 0, 0, 0.5], ["C", "8k", 0.1096, 0.0034, 0.8205], ["O", "4g", 0, 0.2838, 0], ["O", "4j", 0, 0.5, 0.1487], ["O", "8k", 0.1882, 0.0098, 0.7466], ["O", "8k", 0.1891, 0.0023, 0.8966]], "relaxed_in": "r²SCAN+U+rVV10 (U = 2.4 eV on Ni)", "before_relaxation": {"source": "a calculated one from the Materials Project", "space_group": "I222", "cell": {"a": 7.191, "b": 7.451, "c": 15.034}, "sites": [["N", "8k", 0.0091, 0.199, 0.5958], ["H", "8k", 0.0031, 0.3524, 0.9457], ["H", "8k", 0.0366, 0.1409, 0.6568], ["H", "8k", 0.1096, 0.4927, 0.1855], ["H", "8k", 0.1113, 0.2728, 0.3996], ["H", "8k", 0.1148, 0.2888, 0.584], ["Ni", "2a", 0, 0, 0], ["Pd", "2c", 0, 0, 0.5], ["C", "8k", 0.1089, 0.008, 0.8194], ["O", "4g", 0, 0.2767, 0], ["O", "4j", 0, 0.5, 0.1452], ["O", "8k", 0.1872, 0.0222, 0.7452], ["O", "8k", 0.1887, 0.0056, 0.8956]]}}, "values": {"formation_energy_eV_per_atom": -0.889, "energy_above_hull_meV_per_atom": 50, "band_gap_eV": 3.54, "gap_is_direct": false, "least_direct_gap_eV": 3.57, "density_g_per_cm3": 2.13, "volume_Å3_per_atom": 8.95, "magnetic_order": "ferromagnetic", "kind_of_order_is_decided_in_this_method": false, "net_moment_μB_per_formula_unit": 2.0, "dimensions_of_bonding": 0, "is_polar": false, "nearest_neighbours_Å": {"H–O": 0.98, "N–H": 1.02, "C–O": 1.24, "Ni–O": 2.01, "N–Pd": 2.05}, "neighbours": {"N": "3 H at 1.02 Å and 1 Pd at 2.05 Å", "H1 and H3": "1 O at 0.98 Å, facing 1 O at 1.68 to 1.72 Å (O–H···O 174 to 178°)", "H2, H4 and H5": "1 N at 1.02 Å, facing 1 O at 2.02 to 2.08 Å (N–H···O 145 to 167°)", "Ni": "6 O (2 at 2.01 and 4 at 2.05 Å) [NiO₆ octahedron, angles 82 to 98°]", "Pd": "4 N at 2.05 Å [PdN₄ square]", "C": "2 O at 1.24 and 1.27 Å (127° apart) and 1 C at 1.56 Å", "O1": "2 H at 0.98 Å (113° apart) and 1 Ni at 2.01 Å", "O2": "2 H at 0.98 Å (106° apart)", "O3": "1 C at 1.24 Å", "O4": "1 C at 1.27 Å and 1 Ni at 2.05 Å (C–O–Ni 113°)"}, "lowest_mixture_of_other_formulas": [{"formula": "(NH4)4(CO3)(HCO3)2·H2O", "space_group": "Fmm2", "share_of_atoms": 0.441, "formation_energy_eV_per_atom": -0.93, "structure_is_from": "the Materials Project"}, {"formula": "(NH4)2CO3·H2O", "space_group": "Pnma", "share_of_atoms": 0.405, "formation_energy_eV_per_atom": -0.868, "structure_is_from": "OQMD"}, {"formula": "NiCO3", "space_group": "R-3c", "share_of_atoms": 0.119, "formation_energy_eV_per_atom": -1.495, "structure_is_from": "the Materials Project"}, {"formula": "Pd", "share_of_atoms": 0.024}, {"formula": "C", "share_of_atoms": 0.012}], "energy_above_that_mixture_meV_per_atom": 50}, "notes_on_the_results": {"notes": ["Another state ties with parallel spins, which are shown by convention.", "The strongest bonds, judged by their lengths, form separate NiH₄C₄O₁₀, PdN₄H₁₂ and H₂O groups, and the shortest contact between those is H–O at 1.68 Å. Between atoms other than H it is O–O at 2.66 Å.", "The formation energy is relative to N₂ molecules, H₂ molecules, Ni's fitted energy, fcc Pd (ferromagnetic in r²SCAN+rVV10, unlike the real metal; the moments lower that metal by about 10 meV per Pd atom), graphite and O₂'s fitted energy.", "The relaxed crystal is itself among the listed phases, one from the Materials Project, and the Materials Project or the COD lists a sample in its space group.", "The magnetic order is undecided, since the lowest states are too close to rank with confidence. The spins lie 7.1 Å or more apart and hardly couple, so they would be paramagnetic at all but the lowest temperatures.", "Occupations of the d shells' natural orbitals, out of 1 for each spin, with U = 2.4 eV on Ni: Ni, majority 1.00 × 5 and minority 1.00 × 2, 0.99, 0.14, 0.13.", "The band gap runs from the top of the valence bands at the zone-boundary point k = (0.5, 0.5, 0.5) in the minority spin to the bottom of the conduction bands at Γ in the other. The least direct gap within one spin lies at the zone-boundary point k = (0.5, 0.5, 0.5). Here k is in the reciprocal axes of the conventional cell."]}, "run_times": {"relaxation_and_ground_state": ["The learned potential PET-OMat, first guess at the structure, which DFT may not use (42 atoms): 16 s on 4 vCPUs (AMD EPYC).", "r²SCAN+U+rVV10 single point, 8 runs (spin-polarised): from 11 s (42 atoms, 32 k-points, light settings) to 34 s (84 atoms, 24 k-points, light settings) on 16 vCPUs, summing to 2.6 min.", "r²SCAN+U+rVV10 single point (42 atoms, 32 k-points, light settings): 22 s on 4 vCPUs (AMD EPYC).", "r²SCAN+U+rVV10 relaxation, 5 runs (spin-polarised): from 21 s (42 atoms, 32 k-points, 3 steps) to 70 s (84 atoms, 64 k-points, 2 steps) on 16 vCPUs, summing to 3.4 min.", "r²SCAN+U+rVV10 single point with band energies, 2 runs (42 atoms, 128 k-points, spin-polarised): 23 s (bands at 14 k-points) and 36 s (bands at 30 k-points) on 16 vCPUs (AMD EPYC).", "Together these used 1.9 vCPU-hours."]}}